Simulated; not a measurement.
{"material": "amorphous Zr₀.₈Sn₀.₂O₂ on 4H-SiC", "family": "amorphous insulators on GaN and silicon carbide", "design": {"channel": "4H-SiC", "host": "Zr", "guest": "Sn", "share": 0.2, "nitrogen": 0}, "what": "one periodic stack of amorphous Zr₀.₈Sn₀.₂O₂ and 4H-SiC(0001), with two interfaces", "formula": "Sn6Zr24C120H24O72Si120", "method": "Quenched from the melt with the learned potential PET-MAD, and partly relaxed in r²SCAN with the channel's inner planes held. The barriers use this stack's line-up, HSE06 edges for the channel, and dielectric-dependent PBE0 edges for the vibrating glass. The channel is two mirrored halves, whose backs are capped with hydrogen and face each other across a gap.", "check_against_measurements": {"summary": "Barriers for holes were compared with 18 photoemission values from three groups, mostly of simple oxides on GaN. A change of insulator within one group's values was 0.63 eV off, against 1.03 eV for predicting no change, but among the metal oxides alone it was hardly better than predicting no change. Barriers for electrons failed the same check (1.6 eV off, no better than no change), and oxynitrides, the interface's own dipole and the other properties are unchecked.", "properties": {"barrier for holes": {"bar": "missed, with an error in a change of 0.63 eV, where 0.5 was allowed and predicting no change gives 1.03", "least_change_taken_as_resolved": "0.65 eV"}}, "failed": {"barrier for electrons": "an error in a change of 1.63 eV, against a bar of 0.50 and 1.60 for predicting no change"}}, "known_limit": "Against 12 measured cases on GaN and SiC, ten of this method's conduction edges were within about 0.8 eV, as often high as low. MgO's was about 3 eV too low, and that of an oxide of Al and Ti 1.5 eV too high. So a change in the barrier for electrons between insulators was no better than predicting none.", "caveats": ["By our own rule, a cell is partly crystallised if its cations' strongest Bragg peak is over half a perfect crystal's. Glassy ones have 0.15 to 0.4 of it, and some lie between.", "The hybrid's gaps of these glasses can miss those of real films by about 2 eV either way. Silica's is 9.9 eV against a measured 8.9 (Afanas'ev and Stesmans, 2000), and MgO's barriers on GaN are 2.3 eV for holes and 0.1 for electrons, against a measured 1.2 and 2.8 (Supardan and colleagues, 2019)."], "quench_ps": 13.8, "partly_crystallised": false, "strongest_bragg_peak_of_the_cations": 0.232, "barriers_ev": {"electrons": null, "holes": null}, "r2scan_gap_at_one_k_point_ev": 0.012, "largest_force_left_ev_angstrom": 0.056, "structure_from_learned_potential": {"lattice_angstrom": [[9.228, 5.328, 0.0], [-9.228, 5.328, 0.0], [0.0, 0.0, 43.47]], "sites_fractional": [["Si", 0.9995, 0.498, 0.6306], ["Si", 0.1703, 0.8395, 0.6312], ["Si", 0.0017, 0.0061, 0.6307], ["Si", 0.1688, 0.3355, 0.63], ["Si", 0.3369, 0.6724, 0.6291], ["Si", 0.3335, 0.1686, 0.631], ["Si", 0.5069, 0.5028, 0.6324], ["Si", 0.6706, 0.8364, 0.6322], ["Si", 0.5014, 0.0029, 0.631], ["Si", 0.6703, 0.3347, 0.6321], ["Si", 0.8379, 0.6725, 0.63], ["Si", 0.834, 0.1666, 0.6321], ["C", 0.1665, 0.6691, 0.6162], ["C", 0.3355, 0.0029, 0.6156], ["C", 0.1683, 0.1695, 0.6155], ["C", 0.3384, 0.5038, 0.6165], ["C", 0.5043, 0.8371, 0.616], ["C", 0.5031, 0.3345, 0.617], ["C", 0.6695, 0.6703, 0.6161], ["C", 0.8345, 0.0024, 0.6162], ["C", 0.6691, 0.169, 0.6168], ["C", 0.8348, 0.502, 0.6162], ["C", 0.004, 0.8392, 0.6163], ["C", 0.9998, 0.3324, 0.6157], ["Si", 0.1662, 0.6671, 0.5728], ["Si", 0.3337, 0.0005, 0.5728], ["Si", 0.1667, 0.1669, 0.5726], ["Si", 0.3347, 0.5006, 0.573], ["Si", 0.5011, 0.8341, 0.5728], ["Si", 0.5007, 0.3335, 0.5733], ["Si", 0.6668, 0.6673, 0.573], ["Si", 0.8334, 0.0005, 0.573], ["Si", 0.6671, 0.1673, 0.5732], ["Si", 0.8332, 0.4999, 0.5729], ["Si", 0.0009, 0.8346, 0.5728], ["Si", 0.9994, 0.3326, 0.5728], ["C", 0.1667, 0.5, 0.5581], ["C", 0.3333, 0.8333, 0.5581], ["C", 0.1667, 1.0, 0.5581], ["C", 0.3333, 0.3333, 0.5581], ["C", 0.5, 0.6667, 0.5581], ["C", 0.5, 0.1667, 0.5581], ["C", 0.6667, 0.5, 0.5581], ["C", 0.8333, 0.8333, 0.5581], ["C", 0.6667, 1.0, 0.5581], ["C", 0.8333, 0.3333, 0.5581], ["C", 0.0, 0.6667, 0.5581], ["C", 0.0, 0.1667, 0.5581], ["Si", 0.1667, 0.5, 0.5146], ["Si", 0.3333, 0.8333, 0.5146], ["Si", 0.1667, 1.0, 0.5146], ["Si", 0.3333, 0.3333, 0.5146], ["Si", 0.5, 0.6667, 0.5146], ["Si", 0.5, 0.1667, 0.5146], ["Si", 0.6667, 0.5, 0.5146], ["Si", 0.8333, 0.8333, 0.5146], ["Si", 0.6667, 1.0, 0.5146], ["Si", 0.8333, 0.3333, 0.5146], ["Si", 0.0, 0.6667, 0.5146], ["Si", 0.0, 0.1667, 0.5146], ["C", 0.1667, 0.6667, 0.5001], ["C", 0.3333, 0.0, 0.5001], ["C", 0.1667, 0.1667, 0.5001], ["C", 0.3333, 0.5, 0.5001], ["C", 0.5, 0.8333, 0.5001], ["C", 0.5, 0.3333, 0.5001], ["C", 0.6667, 0.6667, 0.5001], ["C", 0.8333, 0.0, 0.5001], ["C", 0.6667, 0.1667, 0.5001], ["C", 0.8333, 0.5, 0.5001], ["C", 0.0, 0.8333, 0.5001], ["C", 0.0, 0.3333, 0.5001], ["Si", 0.1667, 0.6667, 0.4566], ["Si", 0.3333, 0.0, 0.4566], ["Si", 0.1667, 0.1667, 0.4566], ["Si", 0.3333, 0.5, 0.4566], ["Si", 0.5, 0.8333, 0.4566], ["Si", 0.5, 0.3333, 0.4566], ["Si", 0.6667, 0.6667, 0.4566], ["Si", 0.8333, 0.0, 0.4566], ["Si", 0.6667, 0.1667, 0.4566], ["Si", 0.8333, 0.5, 0.4566], ["Si", 0.0, 0.8333, 0.4566], ["Si", 0.0, 0.3333, 0.4566], ["C", 1.0, 0.5, 0.4423], ["C", 0.1667, 0.8333, 0.4423], ["C", 0.0, 0.0, 0.4423], ["C", 0.1667, 0.3333, 0.4423], ["C", 0.3333, 0.6667, 0.4423], ["C", 0.3333, 0.1667, 0.4423], ["C", 0.5, 0.5, 0.4423], ["C", 0.6667, 0.8333, 0.4423], ["C", 0.5, 1.0, 0.4423], ["C", 0.6667, 0.3333, 0.4423], ["C", 0.8333, 0.6667, 0.4423], ["C", 0.8333, 0.1667, 0.4423], ["Si", 1.0, 0.5, 0.3987], ["Si", 0.1667, 0.8333, 0.3987], ["Si", 0.0, 0.0, 0.3987], ["Si", 0.1667, 0.3333, 0.3987], ["Si", 0.3333, 0.6667, 0.3987], ["Si", 0.3333, 0.1667, 0.3987], ["Si", 0.5, 0.5, 0.3987], ["Si", 0.6667, 0.8333, 0.3987], ["Si", 0.5, 1.0, 0.3987], ["Si", 0.6667, 0.3333, 0.3987], ["Si", 0.8333, 0.6667, 0.3987], ["Si", 0.8333, 0.1667, 0.3987], ["C", 0.1667, 0.6667, 0.3842], ["C", 0.3333, 0.0, 0.3842], ["C", 0.1667, 0.1667, 0.3842], ["C", 0.3333, 0.5, 0.3842], ["C", 0.5, 0.8333, 0.3842], ["C", 0.5, 0.3333, 0.3842], ["C", 0.6667, 0.6667, 0.3842], ["C", 0.8333, 0.0, 0.3842], ["C", 0.6667, 0.1667, 0.3842], ["C", 0.8333, 0.5, 0.3842], ["C", 0.0, 0.8333, 0.3842], ["C", 0.0, 0.3333, 0.3842], ["H", 0.1667, 0.6667, 0.3596], ["H", 0.3333, 0.0, 0.3596], ["H", 0.1667, 0.1667, 0.3596], ["H", 0.3333, 0.5, 0.3596], ["H", 0.5, 0.8333, 0.3596], ["H", 0.5, 0.3333, 0.3596], ["H", 0.6667, 0.6667, 0.3596], ["H", 0.8333, 0.0, 0.3596], ["H", 0.6667, 0.1667, 0.3596], ["H", 0.8333, 0.5, 0.3596], ["H", 0.0, 0.8333, 0.3596], ["H", 0.0, 0.3333, 0.3596], ["Si", 0.0003, 0.5028, 0.9993], ["Si", 0.1684, 0.8385, 0.0], ["Si", 0.0012, 0.0035, 0.9996], ["Si", 0.1637, 0.3343, 0.0002], ["Si", 0.3311, 0.6668, 0.9991], ["Si", 0.3359, 0.1732, 0.9998], ["Si", 0.4991, 0.5042, 0.001], ["Si", 0.6709, 0.8348, 0.9984], ["Si", 0.5006, 0.0055, 0.9984], ["Si", 0.666, 0.3367, 0.9997], ["Si", 0.8384, 0.6721, 0.0004], ["Si", 0.8313, 0.169, 0.9986], ["C", 0.1661, 0.6693, 0.0142], ["C", 0.3357, 0.0049, 0.0144], ["C", 0.1678, 0.1697, 0.0145], ["C", 0.331, 0.5016, 0.015], ["C", 0.5011, 0.8361, 0.0122], ["C", 0.5014, 0.3373, 0.0149], ["C", 0.669, 0.6693, 0.0147], ["C", 0.834, 0.0037, 0.0139], ["C", 0.6661, 0.1695, 0.014], ["C", 0.834, 0.5021, 0.0141], ["C", 0.0025, 0.8385, 0.0151], ["C", 0.9975, 0.3353, 0.0143], ["Si", 0.1664, 0.6669, 0.0575], ["Si", 0.334, 0.0009, 0.0576], ["Si", 0.1669, 0.167, 0.0577], ["Si", 0.3327, 0.5002, 0.0579], ["Si", 0.5003, 0.834, 0.0567], ["Si", 0.5003, 0.3337, 0.0579], ["Si", 0.6673, 0.6674, 0.0578], ["Si", 0.8333, 0.0007, 0.0573], ["Si", 0.6665, 0.1669, 0.0574], ["Si", 0.8335, 0.5002, 0.0576], ["Si", 0.0005, 0.8344, 0.0579], ["Si", 0.9993, 0.3336, 0.0576], ["C", 0.1667, 0.5, 0.0723], ["C", 0.3333, 0.8333, 0.0723], ["C", 0.1667, 1.0, 0.0723], ["C", 0.3333, 0.3333, 0.0723], ["C", 0.5, 0.6667, 0.0723], ["C", 0.5, 0.1667, 0.0723], ["C", 0.6667, 0.5, 0.0723], ["C", 0.8333, 0.8333, 0.0723], ["C", 0.6667, 1.0, 0.0723], ["C", 0.8333, 0.3333, 0.0723], ["C", 0.0, 0.6667, 0.0723], ["C", 0.0, 0.1667, 0.0723], ["Si", 0.1667, 0.5, 0.1158], ["Si", 0.3333, 0.8333, 0.1158], ["Si", 0.1667, 1.0, 0.1158], ["Si", 0.3333, 0.3333, 0.1158], ["Si", 0.5, 0.6667, 0.1158], ["Si", 0.5, 0.1667, 0.1158], ["Si", 0.6667, 0.5, 0.1158], ["Si", 0.8333, 0.8333, 0.1158], ["Si", 0.6667, 1.0, 0.1158], ["Si", 0.8333, 0.3333, 0.1158], ["Si", 0.0, 0.6667, 0.1158], ["Si", 0.0, 0.1667, 0.1158], ["C", 0.1667, 0.6667, 0.1304], ["C", 0.3333, 0.0, 0.1304], ["C", 0.1667, 0.1667, 0.1304], ["C", 0.3333, 0.5, 0.1304], ["C", 0.5, 0.8333, 0.1304], ["C", 0.5, 0.3333, 0.1304], ["C", 0.6667, 0.6667, 0.1304], ["C", 0.8333, 0.0, 0.1304], ["C", 0.6667, 0.1667, 0.1304], ["C", 0.8333, 0.5, 0.1304], ["C", 0.0, 0.8333, 0.1304], ["C", 0.0, 0.3333, 0.1304], ["Si", 0.1667, 0.6667, 0.1738], ["Si", 0.3333, 0.0, 0.1738], ["Si", 0.1667, 0.1667, 0.1738], ["Si", 0.3333, 0.5, 0.1738], ["Si", 0.5, 0.8333, 0.1738], ["Si", 0.5, 0.3333, 0.1738], ["Si", 0.6667, 0.6667, 0.1738], ["Si", 0.8333, 0.0, 0.1738], ["Si", 0.6667, 0.1667, 0.1738], ["Si", 0.8333, 0.5, 0.1738], ["Si", 0.0, 0.8333, 0.1738], ["Si", 0.0, 0.3333, 0.1738], ["C", 1.0, 0.5, 0.1881], ["C", 0.1667, 0.8333, 0.1881], ["C", 0.0, 0.0, 0.1881], ["C", 0.1667, 0.3333, 0.1881], ["C", 0.3333, 0.6667, 0.1881], ["C", 0.3333, 0.1667, 0.1881], ["C", 0.5, 0.5, 0.1881], ["C", 0.6667, 0.8333, 0.1881], ["C", 0.5, 1.0, 0.1881], ["C", 0.6667, 0.3333, 0.1881], ["C", 0.8333, 0.6667, 0.1881], ["C", 0.8333, 0.1667, 0.1881], ["Si", 1.0, 0.5, 0.2317], ["Si", 0.1667, 0.8333, 0.2317], ["Si", 0.0, 0.0, 0.2317], ["Si", 0.1667, 0.3333, 0.2317], ["Si", 0.3333, 0.6667, 0.2317], ["Si", 0.3333, 0.1667, 0.2317], ["Si", 0.5, 0.5, 0.2317], ["Si", 0.6667, 0.8333, 0.2317], ["Si", 0.5, 1.0, 0.2317], ["Si", 0.6667, 0.3333, 0.2317], ["Si", 0.8333, 0.6667, 0.2317], ["Si", 0.8333, 0.1667, 0.2317], ["C", 0.1667, 0.6667, 0.2462], ["C", 0.3333, 0.0, 0.2462], ["C", 0.1667, 0.1667, 0.2462], ["C", 0.3333, 0.5, 0.2462], ["C", 0.5, 0.8333, 0.2462], ["C", 0.5, 0.3333, 0.2462], ["C", 0.6667, 0.6667, 0.2462], ["C", 0.8333, 0.0, 0.2462], ["C", 0.6667, 0.1667, 0.2462], ["C", 0.8333, 0.5, 0.2462], ["C", 0.0, 0.8333, 0.2462], ["C", 0.0, 0.3333, 0.2462], ["H", 0.1667, 0.6667, 0.2708], ["H", 0.3333, 0.0, 0.2708], ["H", 0.1667, 0.1667, 0.2708], ["H", 0.3333, 0.5, 0.2708], ["H", 0.5, 0.8333, 0.2708], ["H", 0.5, 0.3333, 0.2708], ["H", 0.6667, 0.6667, 0.2708], ["H", 0.8333, 0.0, 0.2708], ["H", 0.6667, 0.1667, 0.2708], ["H", 0.8333, 0.5, 0.2708], ["H", 0.0, 0.8333, 0.2708], ["H", 0.0, 0.3333, 0.2708], ["O", 0.6208, 0.9002, 0.8456], ["Zr", 0.8158, 0.2916, 0.7056], ["O", 0.4238, 0.5501, 0.8352], ["O", 0.1813, 0.8537, 0.963], ["O", 0.3148, 0.16, 0.6678], ["O", 0.6998, 0.6252, 0.7959], ["Zr", 0.4883, 0.4525, 0.8016], ["Zr", 0.5021, 0.665, 0.738], ["O", 0.4985, 0.0014, 0.668], ["O", 0.3091, 0.8628, 0.9002], ["O", 0.531, 0.5044, 0.6691], ["O", 0.2989, 0.7458, 0.8451], ["O", 0.2043, 0.1816, 0.7298], ["O", 0.2792, 0.3495, 0.9154], ["O", 0.7143, 0.8608, 0.7434], ["O", 0.5011, 0.1922, 0.9113], ["O", 0.1756, 0.6819, 0.7179], ["Zr", 0.5021, 0.3836, 0.9302], ["O", 0.0272, 0.301, 0.9044], ["Zr", 0.4767, 0.8201, 0.8805], ["O", 0.1491, 0.4303, 0.8479], ["Sn", 0.8018, 0.0373, 0.8674], ["O", 0.892, 0.9958, 0.905], ["O", 0.0019, 0.0147, 0.6685], ["O", 0.0243, 0.4028, 0.7258], ["O", 0.3204, 0.9999, 0.7226], ["O", 0.5014, 0.0248, 0.9603], ["Zr", 0.1278, 0.2952, 0.7505], ["O", 0.6212, 0.7634, 0.8981], ["O", 0.4902, 0.5023, 0.9642], ["O", 0.1809, 0.8555, 0.6689], ["O", 0.0048, 0.0097, 0.9623], ["Sn", 0.3204, 0.4244, 0.8709], ["O", 0.4945, 0.3405, 0.7658], ["O", 0.81, 0.222, 0.848], ["O", 0.1479, 0.9046, 0.8388], ["O", 0.448, 0.0491, 0.8499], ["Sn", 0.3462, 0.858, 0.6962], ["O", 0.1728, 0.3479, 0.667], ["O", 0.4661, 0.8113, 0.7221], ["O", 0.3367, 0.6007, 0.8957], ["Zr", 0.8279, 0.9677, 0.7039], ["Zr", 0.3078, 0.0022, 0.9319], ["O", 0.2832, 0.0525, 0.7886], ["Zr", 0.1806, 0.5068, 0.693], ["Zr", 0.1679, 0.0341, 0.6998], ["O", 0.3222, 0.2497, 0.8441], ["Zr", 0.2664, 0.5832, 0.8111], ["O", 0.1454, 0.327, 0.9629], ["O", 0.8473, 0.4915, 0.7215], ["O", 0.0022, 0.5046, 0.9611], ["O", 0.9143, 0.1496, 0.7282], ["Zr", 0.1914, 0.5012, 0.9304], ["O", 0.3443, 0.1849, 0.9621], ["Sn", 0.8902, 0.5605, 0.9295], ["O", 0.4325, 0.6021, 0.7806], ["O", 0.8442, 0.6768, 0.6673], ["O", 0.1896, 0.0608, 0.9083], ["O", 0.8274, 0.1591, 0.6699], ["O", 0.6579, 0.61, 0.7305], ["O", 0.7006, 0.5573, 0.9206], ["O", 0.8301, 0.3868, 0.7867], ["O", 0.1105, 0.4583, 0.7801], ["O", 0.6432, 0.191, 0.731], ["O", 0.3133, 0.6479, 0.9621], ["O", 0.9853, 0.086, 0.8453], ["O", 0.964, 0.7497, 0.9035], ["Zr", 0.3358, 0.9257, 0.8131], ["O", 0.6197, 0.3888, 0.8286], ["O", 0.9698, 0.9677, 0.7866], ["O", 0.0725, 0.5754, 0.9035], ["O", 0.9541, 0.6798, 0.7762], ["O", 0.8618, 0.6851, 0.9635], ["Zr", 0.1184, 0.7672, 0.8736], ["O", 0.6839, 0.8461, 0.6694], ["Zr", 0.047, 0.5786, 0.7537], ["Zr", 0.7076, 0.5272, 0.6954], ["O", 0.3301, 0.6819, 0.6668], ["O", 0.5, 0.417, 0.8843], ["O", 0.9583, 0.8896, 0.7215], ["O", 0.2431, 0.736, 0.7861], ["O", 0.2148, 0.284, 0.7915], ["Zr", 0.0797, 0.1513, 0.9264], ["O", 0.6629, 0.338, 0.9615], ["O", 0.2985, 0.4776, 0.7267], ["O", 0.9992, 0.4806, 0.6678], ["O", 0.6466, 0.0326, 0.8997], ["Zr", 0.7741, 0.7861, 0.9248], ["O", 0.5332, 0.0643, 0.7887], ["O", 0.6871, 0.342, 0.6701], ["O", 0.8006, 0.3623, 0.9062], ["Sn", 0.7661, 0.1623, 0.7945], ["Zr", 0.4986, 0.2439, 0.862], ["Zr", 0.8497, 0.7972, 0.7627], ["O", 0.6865, 0.8284, 0.9617], ["Zr", 0.459, 0.1465, 0.7556], ["O", 0.9634, 0.5736, 0.8473], ["Zr", 0.1299, 0.0879, 0.8166], ["Zr", 0.8233, 0.5344, 0.8107], ["O", 0.8219, 0.1702, 0.9611], ["Zr", 0.9663, 0.3948, 0.8711], ["Sn", 0.6778, 0.1789, 0.9322]]}, "structure_after_r2scan": {"lattice_angstrom": [[9.228, 5.328, 0.0], [-9.228, 5.328, 0.0], [0.0, 0.0, 43.47]], "sites_fractional": [["Si", 0.9991, 0.496, 0.6307], ["Si", 0.169, 0.8357, 0.6312], ["Si", 0.9998, 0.0025, 0.6308], ["Si", 0.1678, 0.3326, 0.63], ["Si", 0.3355, 0.6689, 0.6293], ["Si", 0.332, 0.1653, 0.6312], ["Si", 0.5054, 0.4998, 0.6325], ["Si", 0.6693, 0.8338, 0.6323], ["Si", 0.5001, 0.0001, 0.6311], ["Si", 0.6691, 0.3316, 0.6319], ["Si", 0.8363, 0.6688, 0.6305], ["Si", 0.8329, 0.1642, 0.6321], ["C", 0.1652, 0.6658, 0.6162], ["C", 0.3335, 0.9993, 0.6155], ["C", 0.1659, 0.1658, 0.6155], ["C", 0.3366, 0.5003, 0.6166], ["C", 0.5021, 0.8334, 0.6161], ["C", 0.5007, 0.3306, 0.617], ["C", 0.6675, 0.6666, 0.6162], ["C", 0.8325, 0.9991, 0.6162], ["C", 0.6669, 0.1654, 0.6167], ["C", 0.8332, 0.4988, 0.6162], ["C", 0.0018, 0.8352, 0.6165], ["C", 0.998, 0.3292, 0.6156], ["Si", 0.1664, 0.667, 0.5729], ["Si", 0.3339, 0.0004, 0.5728], ["Si", 0.1668, 0.1667, 0.5726], ["Si", 0.3349, 0.5006, 0.573], ["Si", 0.5012, 0.8339, 0.5729], ["Si", 0.5007, 0.3332, 0.5734], ["Si", 0.667, 0.6672, 0.5731], ["Si", 0.8336, 0.0004, 0.573], ["Si", 0.6672, 0.167, 0.5732], ["Si", 0.8335, 0.5, 0.573], ["Si", 0.0009, 0.8342, 0.573], ["Si", 0.9996, 0.3325, 0.5728], ["C", 0.1667, 0.5, 0.5581], ["C", 0.3333, 0.8333, 0.5581], ["C", 0.1667, 1.0, 0.5581], ["C", 0.3333, 0.3333, 0.5581], ["C", 0.5, 0.6667, 0.5581], ["C", 0.5, 0.1667, 0.5581], ["C", 0.6667, 0.5, 0.5581], ["C", 0.8333, 0.8333, 0.5581], ["C", 0.6667, 1.0, 0.5581], ["C", 0.8333, 0.3333, 0.5581], ["C", 0.0, 0.6667, 0.5581], ["C", 0.0, 0.1667, 0.5581], ["Si", 0.1667, 0.5, 0.5146], ["Si", 0.3333, 0.8333, 0.5146], ["Si", 0.1667, 1.0, 0.5146], ["Si", 0.3333, 0.3333, 0.5146], ["Si", 0.5, 0.6667, 0.5146], ["Si", 0.5, 0.1667, 0.5146], ["Si", 0.6667, 0.5, 0.5146], ["Si", 0.8333, 0.8333, 0.5146], ["Si", 0.6667, 1.0, 0.5146], ["Si", 0.8333, 0.3333, 0.5146], ["Si", 0.0, 0.6667, 0.5146], ["Si", 0.0, 0.1667, 0.5146], ["C", 0.1667, 0.6667, 0.5001], ["C", 0.3333, 0.0, 0.5001], ["C", 0.1667, 0.1667, 0.5001], ["C", 0.3333, 0.5, 0.5001], ["C", 0.5, 0.8333, 0.5001], ["C", 0.5, 0.3333, 0.5001], ["C", 0.6667, 0.6667, 0.5001], ["C", 0.8333, 0.0, 0.5001], ["C", 0.6667, 0.1667, 0.5001], ["C", 0.8333, 0.5, 0.5001], ["C", 0.0, 0.8333, 0.5001], ["C", 0.0, 0.3333, 0.5001], ["Si", 0.1667, 0.6667, 0.4566], ["Si", 0.3333, 0.0, 0.4566], ["Si", 0.1667, 0.1667, 0.4566], ["Si", 0.3333, 0.5, 0.4566], ["Si", 0.5, 0.8333, 0.4566], ["Si", 0.5, 0.3333, 0.4566], ["Si", 0.6667, 0.6667, 0.4566], ["Si", 0.8333, 0.0, 0.4566], ["Si", 0.6667, 0.1667, 0.4566], ["Si", 0.8333, 0.5, 0.4566], ["Si", 0.0, 0.8333, 0.4566], ["Si", 0.0, 0.3333, 0.4566], ["C", 1.0, 0.5, 0.4423], ["C", 0.1667, 0.8333, 0.4423], ["C", 0.0, 0.0, 0.4423], ["C", 0.1667, 0.3333, 0.4423], ["C", 0.3333, 0.6667, 0.4423], ["C", 0.3333, 0.1667, 0.4423], ["C", 0.5, 0.5, 0.4423], ["C", 0.6667, 0.8333, 0.4423], ["C", 0.5, 1.0, 0.4423], ["C", 0.6667, 0.3333, 0.4423], ["C", 0.8333, 0.6667, 0.4423], ["C", 0.8333, 0.1667, 0.4423], ["Si", 1.0, 0.5, 0.3987], ["Si", 0.1667, 0.8333, 0.3987], ["Si", 0.0, 0.0, 0.3987], ["Si", 0.1667, 0.3333, 0.3987], ["Si", 0.3333, 0.6667, 0.3987], ["Si", 0.3333, 0.1667, 0.3987], ["Si", 0.5, 0.5, 0.3987], ["Si", 0.6667, 0.8333, 0.3987], ["Si", 0.5, 1.0, 0.3987], ["Si", 0.6667, 0.3333, 0.3987], ["Si", 0.8333, 0.6667, 0.3987], ["Si", 0.8333, 0.1667, 0.3987], ["C", 0.1667, 0.6667, 0.3842], ["C", 0.3333, 0.0, 0.3842], ["C", 0.1667, 0.1667, 0.3842], ["C", 0.3333, 0.5, 0.3842], ["C", 0.5, 0.8333, 0.3842], ["C", 0.5, 0.3333, 0.3842], ["C", 0.6667, 0.6667, 0.3842], ["C", 0.8333, 0.0, 0.3842], ["C", 0.6667, 0.1667, 0.3842], ["C", 0.8333, 0.5, 0.3842], ["C", 0.0, 0.8333, 0.3842], ["C", 0.0, 0.3333, 0.3842], ["H", 0.1667, 0.6667, 0.3596], ["H", 0.3333, 0.0, 0.3596], ["H", 0.1667, 0.1667, 0.3596], ["H", 0.3333, 0.5, 0.3596], ["H", 0.5, 0.8333, 0.3596], ["H", 0.5, 0.3333, 0.3596], ["H", 0.6667, 0.6667, 0.3596], ["H", 0.8333, 0.0, 0.3596], ["H", 0.6667, 0.1667, 0.3596], ["H", 0.8333, 0.5, 0.3596], ["H", 0.0, 0.8333, 0.3596], ["H", 0.0, 0.3333, 0.3596], ["Si", 0.9993, 0.5005, 0.9993], ["Si", 0.1672, 0.8356, 0.0], ["Si", 1.0, 0.0007, 0.9999], ["Si", 0.1625, 0.3313, 0.0003], ["Si", 0.33, 0.664, 0.9988], ["Si", 0.3344, 0.1702, 0.9996], ["Si", 0.4983, 0.5015, 0.0005], ["Si", 0.6699, 0.8323, 0.9982], ["Si", 0.4995, 0.0025, 0.9985], ["Si", 0.665, 0.3341, 0.9995], ["Si", 0.8371, 0.6691, 0.0002], ["Si", 0.8303, 0.1666, 0.9985], ["C", 0.1649, 0.6667, 0.0142], ["C", 0.3339, 0.0019, 0.0143], ["C", 0.1663, 0.1667, 0.0145], ["C", 0.3299, 0.4986, 0.0147], ["C", 0.4994, 0.8329, 0.0121], ["C", 0.4998, 0.3343, 0.0147], ["C", 0.6672, 0.6661, 0.0145], ["C", 0.8322, 0.0007, 0.0139], ["C", 0.6646, 0.1668, 0.014], ["C", 0.8323, 0.4992, 0.0141], ["C", 0.0006, 0.8349, 0.0151], ["C", 0.9963, 0.3326, 0.0143], ["Si", 0.1667, 0.6668, 0.0575], ["Si", 0.334, 0.0009, 0.0575], ["Si", 0.1671, 0.167, 0.0577], ["Si", 0.3328, 0.5001, 0.0577], ["Si", 0.5003, 0.8337, 0.0567], ["Si", 0.5004, 0.3337, 0.0577], ["Si", 0.6673, 0.6671, 0.0576], ["Si", 0.8334, 0.0005, 0.0573], ["Si", 0.6666, 0.1669, 0.0574], ["Si", 0.8334, 0.5, 0.0575], ["Si", 0.0006, 0.8342, 0.0579], ["Si", 0.9994, 0.3334, 0.0575], ["C", 0.1667, 0.5, 0.0723], ["C", 0.3333, 0.8333, 0.0723], ["C", 0.1667, 1.0, 0.0723], ["C", 0.3333, 0.3333, 0.0723], ["C", 0.5, 0.6667, 0.0723], ["C", 0.5, 0.1667, 0.0723], ["C", 0.6667, 0.5, 0.0723], ["C", 0.8333, 0.8333, 0.0723], ["C", 0.6667, 1.0, 0.0723], ["C", 0.8333, 0.3333, 0.0723], ["C", 0.0, 0.6667, 0.0723], ["C", 0.0, 0.1667, 0.0723], ["Si", 0.1667, 0.5, 0.1158], ["Si", 0.3333, 0.8333, 0.1158], ["Si", 0.1667, 1.0, 0.1158], ["Si", 0.3333, 0.3333, 0.1158], ["Si", 0.5, 0.6667, 0.1158], ["Si", 0.5, 0.1667, 0.1158], ["Si", 0.6667, 0.5, 0.1158], ["Si", 0.8333, 0.8333, 0.1158], ["Si", 0.6667, 1.0, 0.1158], ["Si", 0.8333, 0.3333, 0.1158], ["Si", 0.0, 0.6667, 0.1158], ["Si", 0.0, 0.1667, 0.1158], ["C", 0.1667, 0.6667, 0.1304], ["C", 0.3333, 0.0, 0.1304], ["C", 0.1667, 0.1667, 0.1304], ["C", 0.3333, 0.5, 0.1304], ["C", 0.5, 0.8333, 0.1304], ["C", 0.5, 0.3333, 0.1304], ["C", 0.6667, 0.6667, 0.1304], ["C", 0.8333, 0.0, 0.1304], ["C", 0.6667, 0.1667, 0.1304], ["C", 0.8333, 0.5, 0.1304], ["C", 0.0, 0.8333, 0.1304], ["C", 0.0, 0.3333, 0.1304], ["Si", 0.1667, 0.6667, 0.1738], ["Si", 0.3333, 0.0, 0.1738], ["Si", 0.1667, 0.1667, 0.1738], ["Si", 0.3333, 0.5, 0.1738], ["Si", 0.5, 0.8333, 0.1738], ["Si", 0.5, 0.3333, 0.1738], ["Si", 0.6667, 0.6667, 0.1738], ["Si", 0.8333, 0.0, 0.1738], ["Si", 0.6667, 0.1667, 0.1738], ["Si", 0.8333, 0.5, 0.1738], ["Si", 0.0, 0.8333, 0.1738], ["Si", 0.0, 0.3333, 0.1738], ["C", 1.0, 0.5, 0.1881], ["C", 0.1667, 0.8333, 0.1881], ["C", 0.0, 0.0, 0.1881], ["C", 0.1667, 0.3333, 0.1881], ["C", 0.3333, 0.6667, 0.1881], ["C", 0.3333, 0.1667, 0.1881], ["C", 0.5, 0.5, 0.1881], ["C", 0.6667, 0.8333, 0.1881], ["C", 0.5, 1.0, 0.1881], ["C", 0.6667, 0.3333, 0.1881], ["C", 0.8333, 0.6667, 0.1881], ["C", 0.8333, 0.1667, 0.1881], ["Si", 1.0, 0.5, 0.2317], ["Si", 0.1667, 0.8333, 0.2317], ["Si", 0.0, 0.0, 0.2317], ["Si", 0.1667, 0.3333, 0.2317], ["Si", 0.3333, 0.6667, 0.2317], ["Si", 0.3333, 0.1667, 0.2317], ["Si", 0.5, 0.5, 0.2317], ["Si", 0.6667, 0.8333, 0.2317], ["Si", 0.5, 1.0, 0.2317], ["Si", 0.6667, 0.3333, 0.2317], ["Si", 0.8333, 0.6667, 0.2317], ["Si", 0.8333, 0.1667, 0.2317], ["C", 0.1667, 0.6667, 0.2462], ["C", 0.3333, 0.0, 0.2462], ["C", 0.1667, 0.1667, 0.2462], ["C", 0.3333, 0.5, 0.2462], ["C", 0.5, 0.8333, 0.2462], ["C", 0.5, 0.3333, 0.2462], ["C", 0.6667, 0.6667, 0.2462], ["C", 0.8333, 0.0, 0.2462], ["C", 0.6667, 0.1667, 0.2462], ["C", 0.8333, 0.5, 0.2462], ["C", 0.0, 0.8333, 0.2462], ["C", 0.0, 0.3333, 0.2462], ["H", 0.1667, 0.6667, 0.2708], ["H", 0.3333, 0.0, 0.2708], ["H", 0.1667, 0.1667, 0.2708], ["H", 0.3333, 0.5, 0.2708], ["H", 0.5, 0.8333, 0.2708], ["H", 0.5, 0.3333, 0.2708], ["H", 0.6667, 0.6667, 0.2708], ["H", 0.8333, 0.0, 0.2708], ["H", 0.6667, 0.1667, 0.2708], ["H", 0.8333, 0.5, 0.2708], ["H", 0.0, 0.8333, 0.2708], ["H", 0.0, 0.3333, 0.2708], ["O", 0.6122, 0.8866, 0.8453], ["Zr", 0.8092, 0.2817, 0.7062], ["O", 0.4159, 0.5309, 0.8349], ["O", 0.1774, 0.8462, 0.963], ["O", 0.3108, 0.1519, 0.6678], ["O", 0.7012, 0.6142, 0.7964], ["Zr", 0.497, 0.4526, 0.8014], ["Zr", 0.4949, 0.6545, 0.7376], ["O", 0.495, 0.9957, 0.6681], ["O", 0.3032, 0.8494, 0.9003], ["O", 0.526, 0.4989, 0.6693], ["O", 0.2951, 0.7319, 0.8451], ["O", 0.1936, 0.1714, 0.7282], ["O", 0.2772, 0.3401, 0.9159], ["O", 0.7112, 0.8464, 0.7431], ["O", 0.4982, 0.1815, 0.9111], ["O", 0.1759, 0.6756, 0.7178], ["Zr", 0.4981, 0.3733, 0.9303], ["O", 0.0263, 0.2897, 0.9047], ["Zr", 0.4703, 0.8082, 0.8804], ["O", 0.1434, 0.4156, 0.848], ["Sn", 0.7924, 0.0158, 0.8684], ["O", 0.8893, 0.9854, 0.906], ["O", 0.9967, 0.0066, 0.6685], ["O", 0.0206, 0.3957, 0.7256], ["O", 0.3145, 0.9895, 0.7227], ["O", 0.4981, 0.0182, 0.9604], ["Zr", 0.1155, 0.2797, 0.7503], ["O", 0.6219, 0.7559, 0.8973], ["O", 0.4897, 0.4968, 0.9636], ["O", 0.1783, 0.8475, 0.669], ["O", 0.0026, 0.0028, 0.9627], ["Sn", 0.3126, 0.408, 0.8709], ["O", 0.4807, 0.3258, 0.7667], ["O", 0.8049, 0.2025, 0.8492], ["O", 0.1428, 0.8863, 0.8389], ["O", 0.4435, 0.0348, 0.85], ["Sn", 0.3455, 0.8512, 0.6963], ["O", 0.1688, 0.3401, 0.667], ["O", 0.4699, 0.8099, 0.7219], ["O", 0.3338, 0.5885, 0.8954], ["Zr", 0.8224, 0.9568, 0.7042], ["Zr", 0.3055, 0.9914, 0.9319], ["O", 0.2766, 0.0364, 0.7886], ["Zr", 0.1762, 0.4979, 0.6927], ["Zr", 0.1621, 0.022, 0.6993], ["O", 0.3078, 0.2294, 0.8452], ["Zr", 0.2613, 0.5692, 0.8113], ["O", 0.1435, 0.3205, 0.963], ["O", 0.8409, 0.4815, 0.7213], ["O", 0.9993, 0.4989, 0.9612], ["O", 0.9004, 0.1394, 0.7285], ["Zr", 0.19, 0.493, 0.9306], ["O", 0.3411, 0.1775, 0.9618], ["Sn", 0.8855, 0.5494, 0.9295], ["O", 0.4295, 0.5928, 0.7807], ["O", 0.8387, 0.6686, 0.6677], ["O", 0.1871, 0.0501, 0.9085], ["O", 0.8245, 0.1549, 0.6698], ["O", 0.6476, 0.5937, 0.7312], ["O", 0.6971, 0.5457, 0.9199], ["O", 0.8179, 0.3602, 0.789], ["O", 0.1077, 0.4475, 0.7801], ["O", 0.6329, 0.1832, 0.7305], ["O", 0.3112, 0.6429, 0.9618], ["O", 0.9707, 0.0587, 0.8456], ["O", 0.9604, 0.7373, 0.9035], ["Zr", 0.3302, 0.9116, 0.8133], ["O", 0.6131, 0.3753, 0.8291], ["O", 0.9595, 0.94, 0.7873], ["O", 0.0681, 0.5614, 0.9037], ["O", 0.9462, 0.6576, 0.7764], ["O", 0.8572, 0.6771, 0.9631], ["Zr", 0.1129, 0.7511, 0.8736], ["O", 0.6798, 0.8398, 0.6695], ["Zr", 0.0527, 0.5734, 0.754], ["Zr", 0.7014, 0.5167, 0.6955], ["O", 0.3286, 0.6747, 0.6672], ["O", 0.4932, 0.4033, 0.8844], ["O", 0.9536, 0.8776, 0.7211], ["O", 0.2378, 0.7226, 0.7858], ["O", 0.1818, 0.2506, 0.7909], ["Zr", 0.079, 0.1423, 0.9268], ["O", 0.6604, 0.3316, 0.9612], ["O", 0.2935, 0.4711, 0.7268], ["O", 0.9983, 0.4778, 0.6678], ["O", 0.6404, 0.0191, 0.9004], ["Zr", 0.77, 0.7752, 0.9253], ["O", 0.5272, 0.0504, 0.7889], ["O", 0.683, 0.3356, 0.6699], ["O", 0.7991, 0.3506, 0.9068], ["Sn", 0.7541, 0.1391, 0.7969], ["Zr", 0.4865, 0.2278, 0.8618], ["Zr", 0.8433, 0.777, 0.7619], ["O", 0.6834, 0.8232, 0.9615], ["Zr", 0.4518, 0.1346, 0.7561], ["O", 0.9602, 0.5564, 0.8476], ["Zr", 0.1179, 0.0669, 0.8167], ["Zr", 0.82, 0.5152, 0.8115], ["O", 0.8189, 0.1646, 0.9611], ["Zr", 0.9601, 0.3777, 0.8716], ["Sn", 0.6732, 0.1682, 0.9322]]}, "definitions": "The barrier for holes is the channel's valence edge less the insulator's, and that for electrons is the insulator's conduction edge less the channel's. By our own rule, the glass's valence edge passes over one filled level for every 20 anions, which in oxides usually puts it 0.2 to 0.7 eV under the highest, and with nitrogen can put it further. Its conduction edge passes over up to as many empty levels that are spread over fewer than ten atoms.", "notes_on_the_results": {"why_null": "Most of this design's stacks have no gap, so charge can cross their interfaces and pin the line-up. The mean barriers are left null, as are those of each stack with no gap."}, "run_times": ["r²SCAN and HSE06 on the channel's crystal (8 atoms): 8 s on 16 vCPUs (Intel Xeon).", "melt, quench and vibrations of the glass with PET-MAD, 6 runs (105 atoms): 2,081 to 3,328 s each on 4 vCPUs (AMD EPYC).", "r²SCAN relaxation of the glass in the DFT code, 6 runs (105 atoms): 157 to 739 s each on 16 vCPUs (AMD EPYC, Intel Xeon).", "levels of the glass in the DFT code, once with HSE06 and twice with dielectric-dependent PBE0, 6 runs (105 atoms): 251 to 497 s each on 16 vCPUs (AMD EPYC, Intel Xeon).", "melt and quench of the insulator on the channel with PET-MAD, 10 runs (270 atoms): 1,268 to 1,880 s each on 16 vCPUs (AMD EPYC).", "r²SCAN relaxation of the stack in the DFT code, 10 runs (366 atoms): 175 to 508 s each on 16 vCPUs (AMD EPYC, Intel Xeon)."]}